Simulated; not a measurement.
{"formula": "Sr3Mn2ZrO9", "space_group": "P-3m1", "property": "relaxed structure and formation energy", "method": {"name": "r²SCAN+U (U = 1.7 eV on Mn)", "program": "dft", "known_error": "On oxides and halides with a U in our tests, it missed measured formation enthalpies by 0.03 eV per atom and volumes by 1% on average. Its competing phases and elements may have used one too. Put on one zero, their energies agreed within 0.13 meV per atom in nine of ten, but about one magnetic run in fifty ended in another state."}, "notes": ["A learned potential took the relaxation's first steps, and DFT finished it. No distortion of lower symmetry was looked for, except any that an order of spins or orbitals brings, so the crystal may be unstable against one.", "The hull is built from a list of measured and predicted phases of these elements, in the same method. Most of those were relaxed by a learned potential and then loosely by DFT, which in a few left the potential's cell as it was.", "The energies of the metals with a U, and of O₂, F₂ and Cl₂, each have a shift that is fitted to measured formation enthalpies.", "A label such as Sr1 counts that element's sites, in the structure's order.", "Our list of phases has no other structure of this formula, so none was compared.", "In our tests on oxides, the gap in r²SCAN with a U missed measured ones by 0.5 eV on average, and was about as often too wide as too narrow.", "r²SCAN+U can choose the wrong magnetic order, or give one to a crystal that really has none."], "values": {"formation_energy_eV_per_atom": -2.917, "energy_above_hull_meV_per_atom": 13, "band_gap_eV": 1.98, "gap_is_direct": false, "least_direct_gap_eV": 2.15, "density_g_per_cm3": 5.64, "volume_Å3_per_atom": 11.93, "magnetic_order": "antiferromagnetic", "kind_of_order_is_decided_in_this_method": true, "net_moment_μB_per_formula_unit": 0.0, "dimensions_of_bonding": 3, "is_polar": false, "nearest_neighbours_Å": {"Mn–O": 1.87, "Zr–O": 2.06, "Sr–O": 2.67}, "neighbours": {"Sr1": "12 O (6 at 2.75 and 6 at 2.76 Å) [SrO₁₂ cuboctahedron]", "Sr2": "12 O (3 at 2.67, 6 at 2.76 and 3 at 2.89 Å) [SrO₁₂ cuboctahedron]", "Mn": "6 O (3 at 1.87 and 3 at 1.93 Å) [MnO₆ octahedron]", "Zr": "6 O at 2.06 Å [ZrO₆ octahedron]", "O1": "2 Mn at 1.93 Å (180° apart) and 4 Sr (2 at 2.67 and 2 at 2.76 Å)", "O2": "1 Mn at 1.87 Å, 1 Zr at 2.06 Å (Mn–O–Zr 180°) and 4 Sr (1 at 2.75, 2 at 2.76 and 1 at 2.89 Å)"}, "shortest_distances_of_other_pairs_Å": {"Sr–Mn": 3.24, "Sr–Zr": 3.4, "Sr–Sr": 3.84, "Mn–Mn": 3.86, "Mn–Zr": 3.93}, "lowest_mixture_of_other_formulas": [{"formula": "Sr2MnZrO6", "space_group": "Fm-3m", "share_of_atoms": 0.667, "formation_energy_eV_per_atom": -3.12, "structure_is_from": "the Materials Project"}, {"formula": "SrMnO3", "space_group": "C222_1", "share_of_atoms": 0.333, "formation_energy_eV_per_atom": -2.551, "structure_is_from": "the Materials Project"}], "energy_above_that_mixture_meV_per_atom": 13}, "structure": {"cell": {"a": 5.514, "c": 6.796}, "sites": [["Sr", "1a", 0, 0, 0], ["Sr", "2d", "1/3", "2/3", 0.3158], ["Mn", "2d", "1/3", "2/3", 0.8392], ["Zr", "1b", 0, 0, 0.5], ["O", "3e", 0.5, 0, 0], ["O", "6i", 0.1741, 0.8259, 0.6781]], "relaxed_in": "r²SCAN+U (U = 1.7 eV on Mn)", "before_relaxation": {"source": "a calculated one from the Alexandria database", "space_group": "P-3m1", "cell": {"a": 5.595, "c": 6.909}, "sites": [["Sr", "1a", 0, 0, 0], ["Sr", "2d", "1/3", "2/3", 0.3113], ["Mn", "2d", "1/3", "2/3", 0.8375], ["Zr", "1b", 0, 0, 0.5], ["O", "3e", 0.5, 0, 0], ["O", "6i", 0.1732, 0.8268, 0.6779]]}}, "notes_on_the_results": {"notes": ["Through its 12 O, Sr1 shares faces with 6 Sr, 6 Mn and 2 Zr, and corners with 12 Sr. Through its 12 O, Sr2 shares faces with 6 Sr, 5 Mn and 3 Zr, and corners with 12 Sr. Through its 6 O, Mn shares faces with 8 Sr, and corners with 3 Mn (Mn–O–Mn 180°) and 3 Zr. Through its 6 O, Zr shares faces with 8 Sr, and corners with 6 Mn.", "The formation energy is relative to fcc Sr (ferromagnetic in r²SCAN, unlike the real metal; the moments lower that metal by about 8 meV per Sr atom), Mn's fitted energy, ω-Zr (not its usual form) and O₂'s fitted energy.", "Occupations of the d shells' natural orbitals, out of 1 for each spin, with U = 1.7 eV on Mn: Mn, majority 0.99 × 3, 0.46 × 2 and minority 0.32 × 2, 0.15 × 3.", "The band gap is indirect, from A to Γ. The least direct gap lies at a point near k = (0.01, 0.07, 0.13). Here k is in the reciprocal axes of the conventional cell."]}, "run_times": {"relaxation_and_ground_state": ["The learned potential PET-OMat, first guess at the structure, which DFT may not use (15 atoms): 7 s on 4 vCPUs (Intel Xeon).", "r²SCAN+U single point, 6 runs: from 8 s (15 atoms, 4×4×4 k-mesh, light settings) to 20 s (30 atoms, 32 k-points, spin-polarised, light settings) on 4 vCPUs (AMD EPYC), summing to 85 s.", "r²SCAN+U single point, 6 runs (spin-polarised): from 9 s to 15 s (both of those: 15 atoms, 288 k-points) on 16 vCPUs (AMD EPYC), summing to 71 s.", "r²SCAN+U relaxation, 2 runs (15 atoms, 4×4×4 k-mesh, spin-polarised, 6 steps): 12 to 15 s each on 16 vCPUs (AMD EPYC).", "r²SCAN+U single point with band energies, 5 runs (15 atoms, 288 k-points, spin-polarised): from 11 s (bands at 19 k-points) to 22 s (bands at 38 k-points) on 16 vCPUs (AMD EPYC), summing to 81 s.", "Together these used 54 vCPU-minutes."]}}